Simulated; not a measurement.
{"formula": "La3Cu2Zn", "space_group": "P4/mmm", "property": "orbital make-up of the electronic states", "method": {"name": "r²SCAN, with Löwdin's projections of the states", "program": "our DFT code", "known_error": "In our tests on 61 crystals, our DFT code and VASP agreed within 0.05 eV on a centre and 1 point on a share nine times in ten, but another choice of orbitals often changes a share by 10 to 60% of itself, and typically moves a centre by 0.1 eV, or by 0.3 for an early metal's d and 0.7 for a metal's p."}, "notes": ["Our DFT code projects the states on free atoms' orbitals, made orthogonal by Löwdin's method, and our own script averages over energy, so counts and shares are approximate.", "A shell's centre is the mean energy of the middle 80% of its filled states, over all its element's atoms, and its marks are the means around their 10% and 90% points. Its count includes its share of the bonds, so a formally empty shell has one too.", "In our tests against measurement (in arXiv:1505.05245 and arXiv:2007.11150), r²SCAN put the d states of Zn and Cd 1.6 to 3.2 eV too high.", "Energies are from the Fermi level, and states are counted down to −12 eV, or −17 for La 5d and Zn 3d. A shell may have gaps between its marks, so its centre is a mean and needn't be a level. Weight in a distant band can pull a mark far out, and the centre too.", "Densities of states are of both spins, and are converged to about 5%, except beside narrow peaks and in dips. Those at the Fermi level are averaged over about 0.1 eV, so beside a steep edge they take in its tail.", "The rest of the states lies in shells that aren't named, such as most elements' outer s, or in no orbital, as between the atoms. Most metals' empty p shells aren't projected on, so their neighbours' counts and shares take in part of that weight.", "The d shell of La is wide enough to take in part of the neighbours' states, so its weight in the filled states and at the Fermi level can be too high.", "The f shell of La is empty in the free atom, so its count is mixed in from other states, and its weight in the filled states and at the Fermi level depends much on the projection."], "values": {"filled_shells": {"La 5d": {"electrons_per_atom": 2.5, "centre_eV": -1.78, "lower_mark_eV": -4.0, "upper_mark_eV": -0.2}, "La 4f": {"electrons_per_atom": 0.2, "centre_eV": -1.26, "lower_mark_eV": -3.4, "upper_mark_eV": -0.1}, "Cu 3d": {"electrons_per_atom": 9.7, "centre_eV": -3.01, "lower_mark_eV": -3.3, "upper_mark_eV": -2.7}, "Zn 3d": {"electrons_per_atom": 9.9, "centre_eV": -7.2, "lower_mark_eV": -7.3, "upper_mark_eV": -7.1}}, "states_at_the_fermi_level_per_eV_per_atom": 0.85, "mean_states_per_eV_per_atom_in_ranges_from_the_fermi_level": {"−1.5 to 0 eV": 0.7, "−0.3 to 0 eV": 0.76, "0 to 0.3 eV": 1.09, "0 to 1.5 eV": 1.07}, "shares_at_the_fermi_level_percent": {"La 5d": 71, "La 4f": 7, "Cu 3d": 5, "Zn 3d": 1, "the rest": 16}, "states_at_the_fermi_level_per_eV_per_atom_of_its_element": {"La 5d": 1.21, "La 4f": 0.12, "Cu 3d": 0.13, "Zn 3d": 0.028}}, "structure": {"cell": {"a": 3.686, "c": 11.027}, "sites": [["La", "1a", 0, 0, 0], ["La", "2g", 0, 0, 0.3273], ["Cu", "2h", 0.5, 0.5, 0.1649], ["Zn", "1d", 0.5, 0.5, 0.5]], "relaxed_in": "r²SCAN", "starting_structure": "a calculated one from the Alexandria database"}, "ground_state": {"method": "r²SCAN", "program": "our DFT code", "energy_above_hull_meV_per_atom": 39, "magnetic_order": "none"}, "notes_on_the_results": {"notes": ["Within 1.5 eV of the Fermi level the density of states, per eV and atom and averaged over about 0.1 eV, is highest (1.87) at +1.45 eV. Within 1.5 eV of the Fermi level it is lowest (0.30) at the lower end of that range."]}, "run_times": {"this_property": ["Our DFT code, r²SCAN single point with density of states (6 atoms, 400 k-points, 1,944-point k-mesh for the density of states): 47 s on 4 vCPUs (AMD EPYC)."]}}